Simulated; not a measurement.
{"material": "Fm-3m HfO₂(111), distorted by relaxation, on I4₁/amd Mo₂N(001)", "what": "A dielectric film's permittivity, and the inverse capacitance of its ideal interface, calculated in r²SCAN+rVV10", "check_against_measurements": "The interface capacitance from this method failed its check against measurements, so it is only an ideal, abrupt interface's and shouldn't be taken for a real device's. On six measured capacitors it did worse than guessing, being about 60 m²/F too low for two of amorphous Al₂O₃, for which sapphire stood in, and from 7 too low to 9 too high for the others. The permittivities were far better than guessing, but also missed the bars that were set beforehand: the static one through a few crystals with soft modes, and the electronic one narrowly.", "cell": {"method": "Both lattices are from r²SCAN+rVV10 in VASP, and the electrode is strained to fit the film. This is the pair's smallest fit, whose faces needn't be those that would grow. The learned potential PET-MAD, with D3's dispersion, relaxed 32 placings and chose the endings and how the two lie. r²SCAN+rVV10 in our DFT code then relaxed the stack to 0.01 eV/Å, within any symmetry that it nearly had, and with the electrode's last 3 Å held where that potential left it. The DFT runs have no spin. It wasn't searched for unstable modes, and nothing tests whether the two would react.", "film": {"bulk_lattice_lengths_A": [5.038, 5.038, 5.038], "atoms": 120, "thickness_between_outer_atoms_A": 22.4, "plane_at_the_interface_before_relaxing": "5 O"}, "electrode": {"bulk_lattice_lengths_A": [4.255, 4.255, 7.913], "atoms": 54, "thickness_between_outer_atoms_A": 10.4, "plane_at_the_interface_before_relaxing": "6 Mo and 3 N", "strain_in_the_plane": "+2.5% and −1.3%"}, "shortest_distance_across": "2.06 Å, from the electrode's Mo to the film's O"}, "warnings": ["Some of these results are doubtful; see the notes after them."], "definitions": "The permittivity is along the film's normal. For a film of thickness t, 1/C per area is t/(ε ε₀) plus this one interface's inverse capacitance, and a capacitor's other interface adds its own. t counts from where the film would begin if all its atoms had the density of its middle, and each Å by which that plane is moved into the film adds 11.29/ε m²/F. A negative value only means that the film acts thinner than t. The added oxide thickness is the same quantity in Å of SiO₂. The electrode's imperfect screening is included. A small part of that, the Fermi level's rise within its bands, was worked out from its levels outside the program. Here t counts from 1.14 Å above the electrode's highest atom. Our DFT code's own output counts t from the input's dielectric_boundary, midway between the two sides, and lacks that small part, so it prints another value.", "with_relaxed_ions": {"method": "r²SCAN+rVV10, on 5×3 k-points with 0.15 eV of Gaussian smearing. A charged sheet over the film draws in 3×10¹² electrons per cm², and the values come from a straight line through the potential's change in the film. The ions relax in its field, at 0 K, with the film free along its normal and in shear but clamped in its plane. Constant forces cancel those that the first relaxation left.", "program": "Our DFT code (PAW, 500 eV)", "known_error": "The permittivity was a median of 4% from measurements at room temperature, on 39 crystals, but four of the five measured above 30 came out 18 to 110% too high. The inverse capacitance failed its check, and in trials on about 40 stacks a thicker film, a tighter relaxation or an electrode's finer k-mesh moved it by up to 0.8 m²/F, but for one that then fell into another structure.", "warnings": ["Some of these results are doubtful; see the notes after them."], "errors_from_the_lines_bend_and_any_leak_alone": {"permittivity": 0.8, "inverse_capacitance_m2_per_F": 0.07}, "static_permittivity": 38.9, "inverse_interface_capacitance_m2_per_F": -0.2, "added_oxide_thickness_A": -0.1, "notes_on_the_results": {"warnings": ["The gate stack's results may be inaccurate because the permittivity varies by 2.1% near the middle of the film. Use a thicker film of one material.", "So high a permittivity rests on a soft mode, and is very sensitive to the lattice and the temperature."]}}, "with_frozen_ions": {"method": "r²SCAN+rVV10, on 5×3 k-points with 0.15 eV of Gaussian smearing. A charged sheet over the film draws in 3×10¹² electrons per cm², and the values come from a straight line through the potential's change in the film. The ions are frozen.", "program": "Our DFT code (PAW, 500 eV)", "known_error": "The permittivity was 5% too high on average, against 36 measured crystals. This inverse capacitance wasn't compared with measurements. A k-mesh twice as fine moved it by up to 0.3 m²/F on ten electrodes. VASP repeated it within 0.5 on five of the six stacks that had a value in both codes.", "errors_from_the_lines_bend_and_any_leak_alone": {"permittivity": 0.005, "inverse_capacitance_m2_per_F": 0.03}, "electronic_permittivity": 4.87, "inverse_interface_capacitance_m2_per_F": -0.4, "added_oxide_thickness_A": -0.1}, "bulk_crystal": {"method": "The dielectric response of the film's bulk crystal in r²SCAN+rVV10, along the film's normal, at 0 K and in a fixed cell", "program": "our DFT code", "known_error": "Against measurements, the electronic value was 5% too high on average (41 crystals). The static one was a median of 5% off (43), but up to 60% too high where a mode is soft, and over three times too high in rutile.", "pressure_at_this_lattice_GPa": 1.4, "static_permittivity": 31.9, "electronic_permittivity": 4.93}, "structure": {"about": "As relaxed above. The first 120 atoms are the film's.", "cell_in_the_plane_A": [[0.0, 6.17], [-8.906, -3.085]], "symbols": "O Hf O O Hf O O Hf O O Hf O O Hf O O Hf O O Hf O O Hf O O Hf O O Hf O O Hf O O Hf O O Hf O O Hf O O Hf O O Hf O O Hf O O Hf O O Hf O O Hf O O Hf O O Hf O O Hf O O Hf O O Hf O O Hf O O Hf O O Hf O O Hf O O Hf O O Hf O O Hf O O Hf O O Hf O O Hf O O Hf O O Hf O O Hf O O Hf O O Hf O Mo N Mo Mo N Mo Mo N Mo Mo N Mo Mo N Mo Mo N Mo Mo N Mo Mo N Mo Mo N Mo Mo N Mo Mo N Mo Mo N Mo Mo N Mo Mo N Mo Mo N Mo Mo N Mo Mo N Mo Mo N Mo", "positions_A": "-5.48 0.93 40.23; -7.26 1.89 39.53; -7.25 -0.30 38.82; -7.26 1.76 37.43; -7.26 -0.17 36.60; -5.47 0.99 35.76; -7.27 -0.31 34.50; -5.47 0.89 33.66; -7.25 1.75 33.04; -5.48 1.06 31.34; -7.26 1.92 30.72; -7.26 -0.29 30.11; -7.27 1.79 28.63; -7.26 -0.11 27.79; -5.43 1.11 26.93; -7.23 -0.23 25.72; -5.48 0.96 24.85; -7.26 1.83 24.25; -5.53 1.12 22.54; -7.25 2.06 21.95; -7.19 -0.39 21.13; -6.96 1.81 19.97; -7.19 -0.05 18.99; -5.39 1.10 18.11; -1.95 0.83 40.27; -3.67 1.87 39.51; -3.72 -0.25 38.79; -3.67 1.81 37.39; -3.67 -0.18 36.61; -1.89 0.85 35.87; -3.66 -0.25 34.46; -1.92 0.87 33.66; -3.72 1.82 32.99; -1.94 0.88 31.47; -3.68 1.92 30.73; -3.71 -0.22 30.05; -3.66 1.85 28.61; -3.68 -0.11 27.78; -1.91 0.93 27.04; -3.67 -0.20 25.63; -1.88 0.99 24.81; -3.71 1.86 24.14; -1.84 0.98 22.65; -3.69 2.00 21.94; -3.65 -0.06 21.34; -3.76 2.01 19.81; -3.72 -0.23 18.47; -2.03 1.05 18.17; -3.65 3.87 40.30; -5.48 -1.21 39.44; -5.46 3.01 38.67; -5.48 -1.08 37.26; -5.48 2.92 36.59; -3.71 3.87 35.92; -5.48 3.08 34.29; -3.68 3.95 33.66; -5.46 -1.02 32.81; -3.67 3.88 31.53; -5.47 -1.14 30.72; -5.47 3.13 29.87; -5.49 -0.95 28.42; -5.47 3.00 27.79; -3.73 3.94 27.15; -5.46 3.17 25.45; -3.68 4.03 24.84; -5.52 -0.95 23.97; -3.64 4.00 22.75; -5.36 -0.99 21.90; -5.45 3.25 21.20; -5.31 -1.03 19.53; -5.53 3.01 19.13; -3.77 3.82 17.91; -7.27 -2.34 40.32; -0.12 1.87 39.45; -9.06 2.98 38.68; -9.02 -1.11 37.28; -0.13 -0.17 36.59; -7.25 -2.36 35.97; -0.12 -0.04 34.31; -7.26 -2.21 33.66; -0.16 2.03 32.83; -7.26 -2.35 31.57; -0.14 1.95 30.72; -0.16 0.01 29.90; -0.12 2.08 28.42; -0.15 -0.07 27.77; -7.24 -2.32 27.16; -0.12 0.09 25.52; -7.26 -2.12 24.85; -0.17 2.19 24.04; -7.46 -2.28 22.79; -0.12 2.03 21.84; -0.20 0.08 20.90; -0.23 2.32 19.56; -0.29 0.02 18.78; -7.37 -2.14 18.41; -9.02 0.91 40.24; -1.93 4.95 39.49; -1.88 2.89 38.75; -1.94 4.95 37.35; -1.93 2.91 36.60; -0.15 4.05 35.78; -1.94 2.91 34.40; -0.14 3.98 33.65; -1.89 4.99 32.92; -0.11 4.11 31.38; -1.91 5.02 30.72; -1.88 2.96 29.99; -1.92 5.03 28.53; -1.93 2.98 27.79; -0.16 4.15 26.94; -1.98 3.01 25.60; -0.15 4.08 24.85; -1.83 5.08 24.07; -8.97 1.07 22.45; -1.89 5.14 21.86; -1.96 3.05 21.20; -2.04 5.03 19.57; -2.10 2.98 19.09; -8.43 1.37 18.08; -3.55 -0.43 6.29; -2.08 4.18 6.00; -3.45 2.54 6.33; -5.00 4.15 8.04; -3.49 -0.51 8.27; -5.00 1.05 8.16; -3.51 2.61 10.11; -5.00 4.14 10.15; -3.51 -0.47 10.37; -2.04 4.15 12.00; -3.55 2.64 12.20; -2.06 1.09 12.23; -3.52 -0.42 14.20; -2.06 4.18 14.07; -3.61 2.60 14.30; -5.01 4.16 15.93; -3.66 -0.31 16.31; -5.27 1.18 16.05; -0.58 2.65 6.29; -8.01 -1.99 6.00; -0.48 5.62 6.33; -2.03 1.06 8.04; -0.52 2.57 8.27; -2.03 4.13 8.16; -0.54 5.69 10.19; -2.02 1.06 10.14; -0.56 2.62 10.37; -7.98 -2.01 12.02; -0.58 5.73 12.29; -8.02 1.12 12.21; -0.59 2.63 14.26; -8.02 -1.99 14.12; -0.66 5.79 14.41; -2.02 1.13 16.03; -0.69 2.74 16.36; -2.31 4.16 16.12; -6.51 2.65 6.29; -5.04 1.10 6.00; -6.42 -0.55 6.33; -7.97 1.06 8.04; -6.46 2.57 8.27; -7.97 -2.04 8.16; -6.50 -0.49 10.16; -7.97 1.06 10.13; -6.50 2.63 10.38; -5.01 1.06 11.95; -6.52 -0.43 12.26; -5.04 4.20 12.24; -6.51 2.64 14.13; -5.03 1.08 13.98; -6.57 -0.38 14.35; -8.14 1.19 16.05; -6.60 2.75 16.21; -7.98 -1.87 16.20"}, "notes_on_the_results": {"warnings": ["In the film's middle, bonds have changed by 0.08 Å rms and the spacing by +1.0%. So it is no longer quite the named crystal."]}, "run_times": ["structure search with the learned potential PET-MAD and D3 (174 atoms): 653 s on 16 vCPUs (AMD EPYC).", "r²SCAN+rVV10 relaxation of the stack in our DFT code (174 atoms): 1,797 s on 32 vCPUs (AMD EPYC).", "r²SCAN+rVV10 gating of the stack with frozen ions in our DFT code (174 atoms): 984 s on 32 vCPUs (AMD EPYC).", "r²SCAN+rVV10 gating of the stack with relaxed ions in our DFT code (174 atoms): 9,666 s on 60 vCPUs (Intel Xeon).", "r²SCAN+rVV10 dielectric response of the bulk crystal in our DFT code (3 atoms): 16 s on 16 vCPUs (AMD EPYC)."]}